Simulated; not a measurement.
{"formula": "V4CoIr3", "space_group": "I4/mmm", "property": "Mössbauer parameters", "of": {"nucleus": "193Ir"}, "method": {"name": "r²SCAN", "program": "dft", "known_error": "These runs use the DFT code's usual PAW data, as the ground state did."}, "notes": ["The hyperfine field rests on the calculated magnetic order, leaves out its orbital and dipolar parts, which can be as large, and isn't given as a value. It has hardly been tested at this nucleus, and may be several times off.", "Spin–orbit coupling is left out, which can move the gradients at and beside Ir. In our tests it moved some heavy elements' by next to nothing, and Bi's in Bi₂Se₃ by over half.", "The gradients are those of the magnetic state, whose order, uneven filling of the orbitals or slight distortion can give a site a gradient or an asymmetry that the structure's symmetry forbids.", "The remaining notes are on the crystal's structure and ground state.", "r²SCAN puts the magnetic metals Cr, Fe and Co too low in energy beside many of their compounds, so one that has been made can seem unstable, most of all where that element is among its competing phases.", "r²SCAN can give a metal moments that are too large, or that the real one lacks, and can choose the wrong order."], "caution": "The crystal's structure or ground state is in some doubt; see the notes after the results.", "structure": {"cell": {"a": 3.861, "c": 14.275}, "sites": [["V", "8g", 0, 0.5, 0.1222], ["Co", "2a", 0, 0, 0], ["Ir", "2b", 0, 0, 0.5], ["Ir", "4e", 0, 0, 0.248]], "relaxed_in": "r²SCAN", "starting_structure": "a calculated one from the Alexandria database"}, "values": {"sites": {"Ir1": {"isomer_shift_mm_per_s": 1.99, "quadrupole_splitting_mm_per_s": -0.4, "Vzz_1e21_V_per_m2": -2.38, "asymmetry": 0.69, "Vzz_axis": "towards a neighbouring V", "contact_hyperfine_field_T": null}, "Ir2": {"isomer_shift_mm_per_s": 1.37, "quadrupole_splitting_mm_per_s": 2.04, "Vzz_1e21_V_per_m2": 13.3, "asymmetry": 0.01, "Vzz_axis": "along c", "contact_hyperfine_field_T": null}}, "mean_isomer_shift_mm_per_s": 1.58}, "ground_state": {"method": "r²SCAN", "program": "dft", "energy_above_hull_meV_per_atom": 84, "magnetic_order": "antiferromagnetic", "kind_of_order_is_decided_in_this_method": false}, "notes_on_the_results": {"notes": ["The parameters are for atoms at rest. Velocities are for the γ ray of 73 keV. The splitting has the sign of eQVzz, for the ground level's tabulated quadrupole moment Q of +751 mb (Stone, IAEA, INDC(NDS)-0833, 2021). A site's number counts its element's sites in the structure's order.", "At Ir1 the calculation gives a contact hyperfine field of zero.", "At Ir2 the calculation gives a contact hyperfine field of size 9.4 T.", "By Löwdin's projections in the DFT code, Ir1's d orbitals hold 7.96 electrons, and dxy + dx²−y² − (dxz + dyz)/2 − dz² is −0.01, with z along the axis of Vzz; Ir2's d orbitals hold 7.95 electrons, and dxy + dx²−y² − (dxz + dyz)/2 − dz² is −0.02, with z along the axis of Vzz. These counts move charge from anions to cations, so they compare only between sites with like neighbours, and to about 0.03 electron. A positive imbalance makes Vzz more positive, but uneven p orbitals, which aren't counted, often outweigh it.", "The isomer shift is against Ir metal, from the density at the nucleus by a straight line that is fitted to the measured shifts of 7 sites. So few sites make the known error itself unsure, and five of them are complex ions, which we calculated in salts of our own choice.", "The remaining notes are on the crystal's structure and ground state.", "In its magnetic order, a distortion strains the crystal by up to 0.5% and shifts atoms by up to 0.03 Å, which is averaged out in the structure that is given."]}, "run_times": {"this_property": ["r²SCAN single point with electric field gradients (16 atoms, 972 k-points, spin-polarised): 5.2 min on 16 vCPUs (Intel Xeon).", "r²SCAN single point with electric field gradients on a coarser k-mesh as a check (16 atoms, 480 k-points, spin-polarised): 81 s on 16 vCPUs (Intel Xeon).", "r²SCAN single point (16 atoms, 588 k-points, spin-polarised): 2.3 min on 16 vCPUs (AMD EPYC).", "Together these used 2.4 vCPU-hours."]}}